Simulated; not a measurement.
{"pair": "Al–Au", "atomic_numbers": [13, 79], "series": ["Short-range repulsion between Al and another atom", "Short-range repulsion between Au and another atom"], "about": "The energy of two neutral atoms as they're pushed together, over that of the separate atoms in the same method. It sets how an ion scatters and slows in plasma etching, sputtering and implantation. Each value is that of the lowest electronic state found with the nuclei at rest. A real collision can be too fast to stay in that state, and can eject electrons, and in a solid the neighbours change the last few eV.", "method": "All-electron calculations in PySCF, spin-unrestricted, with scalar relativity (spin-free X2C), Gaussian nuclei, density fitting and no spin–orbit coupling. The basis is Dyall's uncontracted all-electron triple-zeta one, to which we added even-tempered diffuse functions, and d and f functions in its gaps. It has no counterpoise correction. Of the functionals, r²SCAN is the main one, and only ωB97M-V has a term for dispersion.", "search": "At each distance r²SCAN searched the spins and the numbers of filled σ, π, δ and φ orbitals, in the like double-zeta basis, with real orbitals and the symmetry C2v. It moved one electron at a time, tried the neighbouring distances' configurations and orbitals, and tried opposite spins on the two atoms. The other methods ranked up to twelve of its configurations within 2 eV of its lowest, in that basis. Its own lowest few and each of theirs were then run in the triple-zeta basis, where each method gives its lowest. They all start from r²SCAN's orbitals, so they can miss a state that it puts higher or lacks, as where Hartree–Fock would part the two spins further, or slide into another of the same symmetry. No solution's stability was tested, so one may be a saddle point, and too high. For each free atom, up to eight within 2 eV were run in every method. A d-block atom was also run from every high-spin filling of its s and d orbitals, and of their hybrids. Under about 100 eV, Hartree–Fock then made a like search of its own for the pair, and gives the lower of its two results. MP2 and CCSD(T) weren't run on that search's states.", "correlated_methods": "CCSD(T) is unrestricted MP2 in the triple-zeta basis, plus the difference between CCSD(T) and MP2 in the double-zeta one, without its highest empty orbitals. For the pair it's the lowest over the configurations that are lowest in r²SCAN, ωB97M-V or MP2. A run with an amplitude over 0.6 has broken down, and isn't counted, for the pair or for an atom. CCSD(T) also needs the same Hartree–Fock determinant in both bases. So under 100 eV it isn't given where a jump in the difference between their MP2 correlation energies suggests otherwise, as at about 0.2% of points. MP2 and CCSD(T) correlate the outer 14 of the 92 electrons, and are given only at distances where a gap still lies between those and the rest. In MP2 tests of four heavy pairs that freeze shallow shells, that raised the repulsion by up to 4% at 20 to 110 eV, and by up to 16% at a few eV.", "formulas": "ZBL, Kr–C and Molière aren't calculations of this pair. They're the general screened Coulomb formulas that simulators of sputtering and implantation use, with the last two on Firsov's screening length, as in SDTrimSP's manual (Mutzke et al., report IPP 2019-02).", "numerical_checks": "A sample of 89 pairs was searched again, about twice as widely. Atoms with open d shells are the hardest to search, and there is one such atom in 39 of those pairs, and two in 14. Of the sample's 1845 distances, the second search was over 0.05 eV lower at 5 (at worst by 0.08 eV, for Mg–La at 2.2 Å, or 4% of its energy of 2.11 eV), and the first at 4 (at worst by 0.12 eV, for Br–Zr at 2 Å, or 7.1% of its energy of -1.67 eV). At 24 test geometries of 12 pairs, a much finer grid, exact integrals on the same density, and dropping fewer nearly dependent functions each moved r²SCAN's repulsion by at most 0.004 eV, and at most 0.7%.", "lab_check": "This sort of pair hasn't been checked against measurements, which we have only for pairs of noble gases. Pairs of noble gases missed our check against 26 curves of 14 pairs, which were fitted to the scattering of fast beams between 1954 and 1974, and mostly come from one review (Leonas, Sov. Phys. Usp. 15, 266 (1973)). At the middles of those curves, from 0.4 to 78 eV, r²SCAN's closest approach is off by a mean 5.4% (the mark was 5%, the signed mean is +3.7% and the worst 13%), CCSD(T)'s by 5.4% and the ZBL formula's by 9.7%. In its changes between pairs, of a mean 0.61 Å, r²SCAN is off by 21% (the mark was a third), with the right sign in 219 of the 222 over 0.1 Å.", "free_atoms_in_r²SCAN": {"Al": {"spin": 1, "highest_filled_level_eV": -3.33}, "Au": {"spin": 1, "highest_filled_level_eV": -6.33}}, "energies_eV": [{"distance_Å": 0.25, "r²SCAN": 9633.0, "LDA": 9617.9, "PBE0": 9630.2, "ωB97M-V": 9633.5, "Hartree–Fock": 9639.2, "ZBL": 10361.9, "Kr–C": 9660.0, "Molière": 9779.2}, {"distance_Å": 0.3, "r²SCAN": 6171.7, "LDA": 6159.2, "PBE0": 6169.7, "ωB97M-V": 6172.3, "Hartree–Fock": 6177.6, "ZBL": 6688.6, "Kr–C": 6231.4, "Molière": 6565.8}, {"distance_Å": 0.35, "r²SCAN": 4156.2, "LDA": 4145.1, "PBE0": 4154.6, "ωB97M-V": 4157.0, "Hartree–Fock": 4162.0, "ZBL": 4508.7, "Kr–C": 4188.9, "Molière": 4610.5}, {"distance_Å": 0.4, "r²SCAN": 2901.1, "LDA": 2891.3, "PBE0": 2899.8, "ωB97M-V": 2902.0, "Hartree–Fock": 2906.7, "ZBL": 3144.0, "Kr–C": 2906.5, "Molière": 3340.1}, {"distance_Å": 0.45, "r²SCAN": 2069.3, "LDA": 2061.0, "PBE0": 2068.3, "ωB97M-V": 2070.2, "Hartree–Fock": 2074.0, "ZBL": 2252.7, "Kr–C": 2068.9, "Molière": 2474.1}, {"distance_Å": 0.5, "r²SCAN": 1500.9, "LDA": 1493.9, "PBE0": 1500.2, "ωB97M-V": 1501.7, "Hartree–Fock": 1504.8, "ZBL": 1650.4, "Kr–C": 1504.2, "Molière": 1863.0}, {"distance_Å": 0.6, "r²SCAN": 833.2, "LDA": 827.9, "PBE0": 833.0, "ωB97M-V": 833.9, "Hartree–Fock": 836.6, "MP2": 836.1, "CCSD(T)": 836.0, "ZBL": 933.0, "Kr–C": 836.8, "Molière": 1093.5}, {"distance_Å": 0.7, "r²SCAN": 494.1, "LDA": 490.0, "PBE0": 494.1, "ωB97M-V": 494.7, "Hartree–Fock": 497.0, "MP2": 496.8, "CCSD(T)": 496.8, "ZBL": 555.9, "Kr–C": 490.7, "Molière": 662.6}, {"distance_Å": 0.8, "r²SCAN": 306.1, "LDA": 302.8, "PBE0": 306.2, "ωB97M-V": 306.9, "Hartree–Fock": 309.0, "MP2": 308.8, "CCSD(T)": 308.9, "ZBL": 344.3, "Kr–C": 299.1, "Molière": 410.4}, {"distance_Å": 0.9, "r²SCAN": 193.7, "LDA": 191.2, "PBE0": 194.0, "ωB97M-V": 194.8, "Hartree–Fock": 196.0, "MP2": 196.2, "CCSD(T)": 196.4, "ZBL": 219.8, "Kr–C": 187.7, "Molière": 258.3}, {"distance_Å": 1.0, "r²SCAN": 122.6, "LDA": 120.4, "PBE0": 123.0, "ωB97M-V": 123.4, "Hartree–Fock": 124.5, "MP2": 124.5, "CCSD(T)": 124.7, "ZBL": 143.8, "Kr–C": 120.4, "Molière": 164.7}, {"distance_Å": 1.1, "r²SCAN": 77.15, "LDA": 75.37, "PBE0": 77.58, "ωB97M-V": 77.9, "Hartree–Fock": 79.58, "MP2": 78.44, "CCSD(T)": 78.68, "ZBL": 96.14, "Kr–C": 78.46, "Molière": 106.1}, {"distance_Å": 1.2, "r²SCAN": 48.54, "LDA": 46.85, "PBE0": 48.93, "ωB97M-V": 49.05, "Hartree–Fock": 50.66, "MP2": 49.17, "CCSD(T)": 49.47, "ZBL": 65.49, "Kr–C": 51.79, "Molière": 68.86}, {"distance_Å": 1.3, "r²SCAN": 30.03, "LDA": 28.6, "PBE0": 30.45, "ωB97M-V": 30.56, "Hartree–Fock": 32.39, "MP2": 30.42, "CCSD(T)": 30.77, "ZBL": 45.39, "Kr–C": 34.53, "Molière": 45.03}, {"distance_Å": 1.4, "r²SCAN": 18.12, "LDA": 16.87, "PBE0": 18.57, "ωB97M-V": 18.67, "Hartree–Fock": 20.65, "MP2": 18.35, "CCSD(T)": 18.74, "ZBL": 31.95, "Kr–C": 23.21, "Molière": 29.62}, {"distance_Å": 1.5, "r²SCAN": 10.34, "LDA": 9.232, "PBE0": 10.81, "ωB97M-V": 10.91, "Hartree–Fock": 12.9, "MP2": 10.46, "CCSD(T)": 10.89, "ZBL": 22.82, "Kr–C": 15.69, "Molière": 19.58}, {"distance_Å": 1.6, "r²SCAN": 5.214, "LDA": 4.204, "PBE0": 5.693, "ωB97M-V": 5.797, "Hartree–Fock": 7.791, "MP2": 5.246, "CCSD(T)": 5.703, "ZBL": 16.51, "Kr–C": 10.67, "Molière": 13.01}, {"distance_Å": 1.8, "r²SCAN": -0.406, "LDA": -1.269, "PBE0": 0.068, "ωB97M-V": 0.172, "Hartree–Fock": 2.152, "MP2": -0.472, "CCSD(T)": -0.008, "ZBL": 8.951, "Kr–C": 4.997, "Molière": 5.801}, {"distance_Å": 2.0, "r²SCAN": -2.742, "LDA": -3.503, "PBE0": -2.293, "ωB97M-V": -2.202, "Hartree–Fock": -0.3, "MP2": -2.829, "CCSD(T)": -2.42, "ZBL": 5.048, "Kr–C": 2.372, "Molière": 2.62}], "closest_approach": {"about": "The turning point of a head-on collision with that energy in the centre-of-mass frame, by interpolating each method's energies.", "values": [{"energy_eV": 1, "distance_Å": {"r²SCAN": 1.731, "LDA": 1.695, "PBE0": 1.752, "ωB97M-V": 1.757, "Hartree–Fock": 1.863, "MP2": 1.729, "CCSD(T)": 1.749, "ZBL": 2.625, "Kr–C": 2.235, "Molière": 2.246}, "formulas'_errors_in_%_of_r²SCAN's_distance": {"ZBL": 51.7, "Kr–C": 29.1, "Molière": 29.7}, "of_the_methods_but_Hartree–Fock": {"spread_in_%_of_r²SCAN's_distance": 3.6, "against_ZBL": "all stop the atoms closer together"}}, {"energy_eV": 3, "distance_Å": {"r²SCAN": 1.66, "LDA": 1.632, "PBE0": 1.675, "ωB97M-V": 1.679, "Hartree–Fock": 1.76, "MP2": 1.66, "CCSD(T)": 1.674, "ZBL": 2.192, "Kr–C": 1.937, "Molière": 1.966}, "formulas'_errors_in_%_of_r²SCAN's_distance": {"ZBL": 32.1, "Kr–C": 16.7, "Molière": 18.4}, "of_the_methods_but_Hartree–Fock": {"spread_in_%_of_r²SCAN's_distance": 2.8, "against_ZBL": "all stop the atoms closer together"}}, {"energy_eV": 10, "distance_Å": {"r²SCAN": 1.506, "LDA": 1.488, "PBE0": 1.513, "ωB97M-V": 1.515, "Hartree–Fock": 1.552, "MP2": 1.507, "CCSD(T)": 1.515, "ZBL": 1.763, "Kr–C": 1.617, "Molière": 1.665}, "formulas'_errors_in_%_of_r²SCAN's_distance": {"ZBL": 17.1, "Kr–C": 7.4, "Molière": 10.6}, "of_the_methods_but_Hartree–Fock": {"spread_in_%_of_r²SCAN's_distance": 1.8, "against_ZBL": "all stop the atoms closer together"}}, {"energy_eV": 30, "distance_Å": {"r²SCAN": 1.3, "LDA": 1.291, "PBE0": 1.303, "ωB97M-V": 1.304, "Hartree–Fock": 1.317, "MP2": 1.303, "CCSD(T)": 1.305, "ZBL": 1.418, "Kr–C": 1.335, "Molière": 1.397}, "formulas'_errors_in_%_of_r²SCAN's_distance": {"ZBL": 9.1, "Kr–C": 2.7, "Molière": 7.4}, "of_the_methods_but_Hartree–Fock": {"spread_in_%_of_r²SCAN's_distance": 1.1, "against_ZBL": "all stop the atoms closer together"}}, {"energy_eV": 100, "distance_Å": {"r²SCAN": 1.044, "LDA": 1.04, "PBE0": 1.045, "ωB97M-V": 1.046, "Hartree–Fock": 1.049, "MP2": 1.048, "CCSD(T)": 1.048, "ZBL": 1.09, "Kr–C": 1.043, "Molière": 1.114}, "formulas'_errors_in_%_of_r²SCAN's_distance": {"ZBL": 4.4, "Kr–C": -0.1, "Molière": 6.7}, "of_the_methods_but_Hartree–Fock": {"spread_in_%_of_r²SCAN's_distance": 0.8, "against_ZBL": "all stop the atoms closer together"}}, {"energy_eV": 300, "distance_Å": {"r²SCAN": 0.804, "LDA": 0.802, "PBE0": 0.804, "ωB97M-V": 0.805, "Hartree–Fock": 0.806, "MP2": 0.806, "CCSD(T)": 0.806, "ZBL": 0.83, "Kr–C": 0.799, "Molière": 0.867}, "formulas'_errors_in_%_of_r²SCAN's_distance": {"ZBL": 3.2, "Kr–C": -0.6, "Molière": 7.8}, "of_the_methods_but_Hartree–Fock": {"spread_in_%_of_r²SCAN's_distance": 0.5, "against_ZBL": "all stop the atoms closer together"}}, {"energy_eV": 1000, "distance_Å": {"r²SCAN": 0.568, "LDA": 0.567, "PBE0": 0.568, "ωB97M-V": 0.568, "Hartree–Fock": 0.568, "ZBL": 0.587, "Kr–C": 0.569, "Molière": 0.617}, "formulas'_errors_in_%_of_r²SCAN's_distance": {"ZBL": 3.5, "Kr–C": 0.2, "Molière": 8.8}, "of_the_methods_but_Hartree–Fock": {"spread_in_%_of_r²SCAN's_distance": 0.2, "against_ZBL": "all stop the atoms closer together"}}, {"energy_eV": 3000, "distance_Å": {"r²SCAN": 0.3952, "LDA": 0.3947, "PBE0": 0.3951, "ωB97M-V": 0.3952, "Hartree–Fock": 0.3955, "ZBL": 0.4068, "Kr–C": 0.3955, "Molière": 0.4175}, "formulas'_errors_in_%_of_r²SCAN's_distance": {"ZBL": 2.9, "Kr–C": 0.1, "Molière": 5.7}, "of_the_methods_but_Hartree–Fock": {"spread_in_%_of_r²SCAN's_distance": 0.1, "against_ZBL": "all stop the atoms closer together"}}]}, "momentum_transfer_cross_section": {"about": "The classical scattering integral of 1 − cos θ over the impact area, at that energy in the centre-of-mass frame, by our own quadrature. A calculated curve counts only where it's positive, so the pair's attraction is left out. The nuclear stopping is the energy that the moving atom loses to one at rest, integrated over the impact area, and so is that area times half its loss in a head-on collision. It's for the elements' mean masses, and leaves out electronic stopping.", "values": [{"energy_eV": 100, "area_Å²": {"r²SCAN": 3.98, "LDA": 3.94, "PBE0": 3.98, "ωB97M-V": 3.99, "Hartree–Fock": 4.01, "MP2": 4.0, "CCSD(T)": 4.0, "ZBL": 4.38, "Kr–C": 3.98, "Molière": 4.48}, "formulas'_errors_in_%_of_r²SCAN's_area": {"ZBL": 10.1, "Kr–C": 0.2, "Molière": 12.6}, "nuclear_stopping": {"Al on Au": {"energy_in_the_laboratory_eV": 114, "eV_Å²": {"r²SCAN": 95.9, "ZBL": 106.0}}, "Au on Al": {"energy_in_the_laboratory_eV": 830, "eV_Å²": {"r²SCAN": 700.0, "ZBL": 770.0}}}}, {"energy_eV": 300, "area_Å²": {"r²SCAN": 2.47, "LDA": 2.45, "PBE0": 2.47, "ωB97M-V": 2.47, "Hartree–Fock": 2.48, "MP2": 2.48, "CCSD(T)": 2.48, "ZBL": 2.61, "Kr–C": 2.42, "Molière": 2.81}, "formulas'_errors_in_%_of_r²SCAN's_area": {"ZBL": 5.7, "Kr–C": -2.1, "Molière": 14.0}, "nuclear_stopping": {"Al on Au": {"energy_in_the_laboratory_eV": 341, "eV_Å²": {"r²SCAN": 178.0, "ZBL": 189.0}}, "Au on Al": {"energy_in_the_laboratory_eV": 2490, "eV_Å²": {"r²SCAN": 1300.0, "ZBL": 1380.0}}}}, {"energy_eV": 1000, "area_Å²": {"r²SCAN": 1.28, "LDA": 1.28, "PBE0": 1.28, "ωB97M-V": 1.28, "Hartree–Fock": 1.28, "ZBL": 1.36, "Kr–C": 1.27, "Molière": 1.51}, "formulas'_errors_in_%_of_r²SCAN's_area": {"ZBL": 6.3, "Kr–C": -0.6, "Molière": 18.0}, "nuclear_stopping": {"Al on Au": {"energy_in_the_laboratory_eV": 1137, "eV_Å²": {"r²SCAN": 308.0, "ZBL": 328.0}}, "Au on Al": {"energy_in_the_laboratory_eV": 8300, "eV_Å²": {"r²SCAN": 2250.0, "ZBL": 2390.0}}}}, {"energy_eV": 3000, "area_Å²": {"r²SCAN": 0.645, "LDA": 0.643, "PBE0": 0.644, "ωB97M-V": 0.645, "Hartree–Fock": 0.645, "ZBL": 0.684, "Kr–C": 0.645, "Molière": 0.743}, "formulas'_errors_in_%_of_r²SCAN's_area": {"ZBL": 6.1, "Kr–C": 0.0, "Molière": 15.3}, "nuclear_stopping": {"Al on Au": {"energy_in_the_laboratory_eV": 3411, "eV_Å²": {"r²SCAN": 466.0, "ZBL": 494.0}}, "Au on Al": {"energy_in_the_laboratory_eV": 24900, "eV_Å²": {"r²SCAN": 3400.0, "ZBL": 3610.0}}}}]}, "electronic_states": {"about": "In r²SCAN. The screening is the energy as a share of the bare nuclei's repulsion. The spin is the excess of electrons with one spin over those with the other, or 2S. Where S² is well over S(S + 1), the determinant mixes several spin states, and its spin needn't be the true ground state's. Other methods' spins are given where their lowest configuration's differs. A dipole is positive if the second atom's end is. The next configuration's energy is over the lowest's, and is given only where one that was run lies within 1 eV. It has to differ in its numbers of σ, π, δ or φ electrons, or of doubly filled orbitals.", "values": [{"distance_Å": 0.25, "screening": 0.163, "electrons": "34 σ, 38 π, 16 δ, 4 φ", "spin": 2, "S²": 2.02, "highest_filled_level_eV": -3.99, "dipole_D": -3.29, "starts_tried": 15}, {"distance_Å": 0.3, "screening": 0.125, "electrons": "33 σ, 39 π, 16 δ, 4 φ", "spin": 2, "S²": 2.01, "highest_filled_level_eV": -3.54, "dipole_D": -4.82, "spin_in_other_methods": {"Hartree–Fock": 0}, "next_configuration_eV": 0.32, "starts_tried": 16}, {"distance_Å": 0.35, "screening": 0.0984, "electrons": "33 σ, 39 π, 16 δ, 4 φ", "spin": 2, "S²": 2.01, "highest_filled_level_eV": -4.46, "dipole_D": -3.15, "next_configuration_eV": 0.5, "starts_tried": 13}, {"distance_Å": 0.4, "screening": 0.0785, "electrons": "34 σ, 38 π, 16 δ, 4 φ", "spin": 2, "S²": 2.01, "highest_filled_level_eV": -5.69, "dipole_D": -1.45, "starts_tried": 11}, {"distance_Å": 0.45, "screening": 0.063, "electrons": "34 σ, 38 π, 16 δ, 4 φ", "spin": 2, "S²": 2.01, "highest_filled_level_eV": -6.12, "dipole_D": -0.6, "starts_tried": 11}, {"distance_Å": 0.5, "screening": 0.0507, "electrons": "34 σ, 38 π, 16 δ, 4 φ", "spin": 2, "S²": 2.01, "highest_filled_level_eV": -5.9, "dipole_D": 0.1, "next_configuration_eV": 0.52, "starts_tried": 11}, {"distance_Å": 0.6, "screening": 0.0338, "electrons": "33 σ, 39 π, 16 δ, 4 φ", "spin": 2, "S²": 2.01, "highest_filled_level_eV": -6.13, "dipole_D": 0.87, "spin_in_other_methods": {"LDA": 0, "PBE0": 0, "ωB97M-V": 0, "MP2": 0, "CCSD(T)": 0}, "next_configuration_eV": 0.15, "starts_tried": 11}, {"distance_Å": 0.7, "screening": 0.0234, "electrons": "33 σ, 39 π, 16 δ, 4 φ", "spin": 2, "S²": 2.01, "highest_filled_level_eV": -5.66, "dipole_D": 1.8, "spin_in_other_methods": {"ωB97M-V": 0, "CCSD(T)": 0}, "next_configuration_eV": 0.36, "starts_tried": 11}, {"distance_Å": 0.8, "screening": 0.0166, "electrons": "33 σ, 39 π, 16 δ, 4 φ", "spin": 2, "S²": 2.01, "highest_filled_level_eV": -4.88, "dipole_D": 2.53, "next_configuration_eV": 0.34, "starts_tried": 15}, {"distance_Å": 0.9, "screening": 0.0118, "electrons": "34 σ, 38 π, 16 δ, 4 φ", "spin": 4, "S²": 6.0, "highest_filled_level_eV": -4.38, "dipole_D": -0.91, "next_configuration_eV": 0.36, "starts_tried": 19}, {"distance_Å": 1.0, "screening": 0.00829, "electrons": "34 σ, 38 π, 16 δ, 4 φ", "spin": 2, "S²": 2.8, "highest_filled_level_eV": -5.1, "dipole_D": 0.74, "spin_in_other_methods": {"Hartree–Fock": 4, "MP2": 4}, "next_configuration_eV": 0.11, "starts_tried": 16}, {"distance_Å": 1.1, "screening": 0.00574, "electrons": "35 σ, 37 π, 16 δ, 4 φ", "spin": 2, "S²": 2.01, "highest_filled_level_eV": -4.41, "dipole_D": -0.12, "next_configuration_eV": 0.67, "starts_tried": 15}, {"distance_Å": 1.2, "screening": 0.00394, "electrons": "35 σ, 37 π, 16 δ, 4 φ", "spin": 2, "S²": 2.01, "highest_filled_level_eV": -4.06, "dipole_D": -0.53, "spin_in_other_methods": {"LDA": 0, "PBE0": 0, "ωB97M-V": 0, "MP2": 0, "CCSD(T)": 0}, "next_configuration_eV": 0.02, "starts_tried": 11}, {"distance_Å": 1.3, "screening": 0.00264, "electrons": "36 σ, 36 π, 16 δ, 4 φ", "spin": 0, "S²": 0.0, "highest_filled_level_eV": -4.32, "dipole_D": -0.82, "spin_in_other_methods": {"Hartree–Fock": 2}, "next_configuration_eV": 0.39, "starts_tried": 7}, {"distance_Å": 1.4, "screening": 0.00172, "electrons": "36 σ, 36 π, 16 δ, 4 φ", "spin": 0, "S²": 0.0, "highest_filled_level_eV": -4.46, "dipole_D": -0.39, "next_configuration_eV": 0.68, "starts_tried": 7}, {"distance_Å": 1.5, "screening": 0.00105, "electrons": "36 σ, 36 π, 16 δ, 4 φ", "spin": 0, "S²": 0.0, "highest_filled_level_eV": -4.58, "dipole_D": -0.14, "next_configuration_eV": 0.9, "starts_tried": 7}, {"distance_Å": 1.6, "screening": 0.000564, "electrons": "36 σ, 36 π, 16 δ, 4 φ", "spin": 0, "S²": 0.0, "highest_filled_level_eV": -4.7, "dipole_D": 0.0, "starts_tried": 7}, {"distance_Å": 1.8, "screening": -4.94e-05, "electrons": "36 σ, 36 π, 16 δ, 4 φ", "spin": 0, "S²": 0.0, "highest_filled_level_eV": -4.91, "dipole_D": 0.02, "starts_tried": 8}, {"distance_Å": 2.0, "screening": -0.000371, "electrons": "36 σ, 36 π, 16 δ, 4 φ", "spin": 0, "S²": 0.0, "highest_filled_level_eV": -5.1, "dipole_D": -0.22, "starts_tried": 8}]}, "convergence_with_the_basis": [{"distance_Å": 0.4, "r²SCAN_eV": {"double_zeta": 2930.5, "triple_zeta": 2901.1, "quadruple_zeta": 2897.6}, "triple_over_quadruple_in_%": 0.1}, {"distance_Å": 0.8, "r²SCAN_eV": {"double_zeta": 310.3, "triple_zeta": 306.1, "quadruple_zeta": 305.4}, "triple_over_quadruple_in_%": 0.2}, {"distance_Å": 1.3, "r²SCAN_eV": {"double_zeta": 30.6, "triple_zeta": 30.03, "quadruple_zeta": 29.97}, "triple_over_quadruple_in_%": 0.2}, {"distance_Å": 1.6, "r²SCAN_eV": {"double_zeta": 5.509, "triple_zeta": 5.214, "quadruple_zeta": 5.189}, "triple_over_quadruple_in_%": 0.5}], "against_VASP": {"about": "How close VASP's PAW files can come. These are other runs than those above: r²SCAN without spin and with Fermi smearing of 0.3 eV, for the pair and its atoms, so that both codes treat spin and occupations alike. The values are free energies. VASP had its PBE-made files, a cubic box of 11 Å and the stated cutoff. Its error is against PySCF with all electrons, and includes those of its frozen cores, its overlapping spheres, its cutoff and its box, and that of PySCF's basis. The box's reached 3.5% in tests with Cs, at 3 eV. VASP's error is given as a percentage only where the all-electron repulsion is over 3 eV. A null is a run that didn't converge or finish, as VASP's may not where its spheres overlap far.", "values": [{"distance_Å": 0.9, "all_electrons_eV": 194.4, "VASP_eV": {"Al and Au at 400 eV": 62.5, "Al_sv_GW and Au_sv_GW at 900 eV": null}, "error_in_%": {"Al and Au at 400 eV": -67.8}}, {"distance_Å": 1.0, "all_electrons_eV": 123.1, "VASP_eV": {"Al and Au at 400 eV": 47.44, "Al_sv_GW and Au_sv_GW at 900 eV": 68.3}, "error_in_%": {"Al and Au at 400 eV": -61.4, "Al_sv_GW and Au_sv_GW at 900 eV": -44.5}}, {"distance_Å": 1.1, "all_electrons_eV": 77.37, "VASP_eV": {"Al and Au at 400 eV": 36.89, "Al_sv_GW and Au_sv_GW at 900 eV": 49.77}, "error_in_%": {"Al and Au at 400 eV": -52.3, "Al_sv_GW and Au_sv_GW at 900 eV": -35.7}}, {"distance_Å": 1.2, "all_electrons_eV": 48.57, "VASP_eV": {"Al and Au at 400 eV": 28.37, "Al_sv_GW and Au_sv_GW at 900 eV": 39.64}, "error_in_%": {"Al and Au at 400 eV": -41.6, "Al_sv_GW and Au_sv_GW at 900 eV": -18.4}}, {"distance_Å": 1.3, "all_electrons_eV": 30.22, "VASP_eV": {"Al and Au at 400 eV": 20.93, "Al_sv_GW and Au_sv_GW at 900 eV": 29.3}, "error_in_%": {"Al and Au at 400 eV": -30.7, "Al_sv_GW and Au_sv_GW at 900 eV": -3.1}}, {"distance_Å": 1.4, "all_electrons_eV": 18.39, "VASP_eV": {"Al and Au at 400 eV": 14.49, "Al_sv_GW and Au_sv_GW at 900 eV": 18.7}, "error_in_%": {"Al and Au at 400 eV": -21.2, "Al_sv_GW and Au_sv_GW at 900 eV": 1.7}}, {"distance_Å": 1.5, "all_electrons_eV": 10.65, "VASP_eV": {"Al and Au at 400 eV": 9.167, "Al_sv_GW and Au_sv_GW at 900 eV": 10.93}, "error_in_%": {"Al and Au at 400 eV": -13.9, "Al_sv_GW and Au_sv_GW at 900 eV": 2.6}}, {"distance_Å": 1.6, "all_electrons_eV": 5.537, "VASP_eV": {"Al and Au at 400 eV": 5.034, "Al_sv_GW and Au_sv_GW at 900 eV": 5.691}, "error_in_%": {"Al and Au at 400 eV": -9.1, "Al_sv_GW and Au_sv_GW at 900 eV": 2.8}}, {"distance_Å": 1.8, "all_electrons_eV": -0.061, "VASP_eV": {"Al and Au at 400 eV": -0.106, "Al_sv_GW and Au_sv_GW at 900 eV": -0.035}}, {"distance_Å": 2.0, "all_electrons_eV": -2.386, "VASP_eV": {"Al and Au at 400 eV": -2.396, "Al_sv_GW and Au_sv_GW at 900 eV": -2.381}}, {"distance_Å": 2.2, "all_electrons_eV": -3.182, "VASP_eV": {"Al and Au at 400 eV": -3.191, "Al_sv_GW and Au_sv_GW at 900 eV": -3.168}}]}, "run_times": ["a free atom's levels in PySCF, in r²SCAN and then Hartree–Fock, to choose its frozen core, 2 runs (1 atoms): 2 to 28 s each on 16 vCPUs (AMD EPYC).", "all-electron runs of a free atom in PySCF: a search of its configurations in r²SCAN, and then LDA, PBE0, ωB97M-V, Hartree–Fock, MP2 and CCSD(T), 2 runs (1 atoms): 7 to 216 s each on 16 vCPUs (AMD EPYC).", "all-electron runs of the pair at each distance in PySCF: a search of its configurations in r²SCAN, and then LDA, PBE0, ωB97M-V, Hartree–Fock, MP2 and CCSD(T) (2 atoms): 2,541 s on 32 vCPUs (AMD EPYC).", "a search of the pair's configurations, in all-electron Hartree–Fock in PySCF (2 atoms): 946 s on 16 vCPUs (AMD EPYC).", "all-electron runs of a free atom in PySCF, from each high-spin filling of its s and d orbitals: r²SCAN, LDA, PBE0, ωB97M-V, Hartree–Fock, MP2 and CCSD(T) (1 atoms): 109 s on 16 vCPUs (AMD EPYC).", "all-electron r²SCAN single points without spin in PySCF, of the pair and its atoms (2 atoms): 163 s on 16 vCPUs (AMD EPYC)."]}